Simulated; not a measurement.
{"formula": "Gd2MoO6", "space_group": "C2/c", "property": "core-level shift in X-ray photoemission", "of": {"line": "Mo 3d", "reference": "molybdenum, in space group 229"}, "method": {"name": "r²SCAN without spin–orbit coupling, with a core electron taken out of one atom in a supercell of 72 atoms, and the valence electrons relaxed (ΔSCF). Our own script subtracts the reference crystal's result", "program": "VASP 6.6.1, with our DFT code and pydefect 0.10.1 for a charged supercell's images", "known_error": "Our only tests on magnets were ten lines of Fe, Co, Ni, NiO, Co₃Sn₂S₂, CuBi₂O₄ and VN (to which r²SCAN gives moments), of which divalent Cu's lay 1.5 eV below the measured one, and the others from 0.7 below to 0.4 above, while in ionic oxides without moments most lines were about 1 eV too high."}, "notes": ["The hole leaves the supercell charged. The screening part includes a correction of +0.42 eV for its periodic images, with the electrons' permittivity of 4.8 to 5.2 that our DFT code gives in PBEsol+U.", "Counted from the valence band's top, as the known error's measurements of such crystals are too, a shift tells as much of that top as of the atom's charge. Counted from the Fermi level, as most spectra are, the line would lie higher by up to that top's real distance from the conduction band. The top is r²SCAN's, whose error differs between kinds of state, so a small shift between two crystals with unlike tops may be the functional's.", "The f states of Gd are treated as ordinary bands, without spin–orbit coupling or a correction for their correlation. If they lie at the valence band's top, the energy, which is counted from there, is less sure than usual.", "A positive shift is a higher binding energy than the reference's. The initial-state part is from the level's depth in the ground state, and the screening part is positive where the hole is screened less well than in the reference. Satellites, vibrations and surfaces are left out.", "The level's depth is from the crystal's own cell, and the screening part from two runs of the supercell with the same settings, with the hole and without. There the hole's atom is a species of its own, and the others may have softer PAW files.", "The reference was calculated at its measured structure.", "The remaining notes are on the crystal's structure and ground state.", "The gap in r²SCAN is typically 20 to 30% too narrow, by our tests.", "r²SCAN can choose the wrong magnetic order, or give one to a crystal that really has none."], "caution": "The crystal's structure or ground state is in some doubt; see the notes after the results.", "values": {"binding_energy_from_the_valence_band_top_eV": 230.8, "binding_energy_shift_eV": 2.9, "initial_state_part_eV": 1.31, "screening_part_eV": 1.59, "counted_from": "the valence band's top", "reference_counted_from": "the Fermi level"}, "structure": {"cell": {"a": 16.542, "b": 11.184, "c": 5.421, "beta": 108.26}, "sites": [["Gd", "4e", 0, 0.1096, 0.25], ["Gd", "4e", 0, 0.6349, 0.25], ["Gd", "8f", 0.1689, 0.1166, 0.881], ["Mo", "8f", 0.1544, 0.3588, 0.4396], ["O", "8f", 0.073, 0.2367, 0.5862], ["O", "8f", 0.0808, 0.4668, 0.4848], ["O", "8f", 0.092, 0.0175, 0.0796], ["O", "8f", 0.1063, 0.2795, 0.1385], ["O", "8f", 0.2276, 0.2971, 0.736], ["O", "8f", 0.2337, 0.4469, 0.3619]], "relaxed_in": "r²SCAN", "starting_structure": "a calculated one from the Materials Project"}, "ground_state": {"method": "r²SCAN", "program": "our DFT code", "energy_above_hull_meV_per_atom": 0, "magnetic_order": "antiferromagnetic", "kind_of_order_is_decided_in_this_method": false}, "notes_on_the_results": {"notes": ["The spins were started in the crystal's antiferromagnetic order. The reference, molybdenum, is calculated with no moments allowed, so any shift includes what the moments themselves do.", "The remaining notes are on the crystal's structure and ground state.", "The magnetic order is undecided, since the lowest states are too close to rank with confidence."]}, "run_times": {"this_property": ["Our DFT code, PBEsol+U DFPT permittivity and Born charges with their ground state (36 atoms, 45 k-points, further k-points of its own for the field's response, spin-polarised): 3.6 min on 16 vCPUs (AMD EPYC).", "pydefect, image-charge correction: 2 s on 4 vCPUs (AMD EPYC).", "Its runs, timed or not, include those on its reference."]}}